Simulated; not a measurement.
{"formula": "InF", "space_group": "Aem2", "property": "effective masses", "method": {"name": "r²SCAN+rVV10 without spin–orbit coupling or phonons, as the bare bands' conductivity masses, averaged over each edge's carriers at 300 K", "program": "The DFT code and BoltzTraP2 26.3.1", "known_error": "In our tests against HSE06 with spin–orbit coupling, r²SCAN's mean masses were 8% off for the electrons of 12 semiconductors and 13% off for the holes of nine, which were mostly too light."}, "notes": ["A carrier's mass is the harmonic mean over directions.", "The distance to the next band is the least at one k-point, among the states within 0.1 eV of the edge.", "Spin–orbit coupling on its heavy atoms can change the masses markedly.", "Coordinates of k are in the reciprocal axes of the conventional cell.", "The remaining notes are on the crystal's structure and ground state.", "The gap of a halide in r²SCAN+rVV10 is typically 25 to 35% too narrow, by our tests."], "caution": "The crystal's structure or ground state is in some doubt; see the notes after the results.", "values": {"electron_mass_mₑ": 0.32, "electron_masses_by_direction_mₑ": {"along b": 0.26, "along c": 0.27, "along a": 0.56}, "electron_density_of_states_mass_mₑ": 1.0, "effective_density_of_conduction_states_at_300_K_per_cm3": 2.7e+19, "conduction_bottom_at": "near k = (0.5, 0.39, 0.4)", "distance_to_the_next_conduction_band_eV": 1.16, "hole_mass_mₑ": 0.64, "hole_masses_by_direction_mₑ": {"along b": 0.28, "along a": 1.5, "along c": 2.0}, "hole_density_of_states_mass_mₑ": 0.93, "effective_density_of_valence_states_at_300_K_per_cm3": 2.2e+19, "valence_top_at": "zone-boundary point k = (0.5, 0, 1)", "distance_to_the_next_valence_band_eV": 0.14}, "structure": {"cell": {"a": 6.069, "b": 4.918, "c": 5.102}, "sites": [["In", "4c", 0.2359, 0.25, 0], ["F", "4c", 0.3924, 0.25, 0.4241]], "relaxed_in": "r²SCAN+rVV10", "starting_structure": "a calculated one from the Alexandria database"}, "ground_state": {"method": "r²SCAN+rVV10", "program": "dft", "energy_above_hull_meV_per_atom": 73, "magnetic_order": "none"}, "notes_on_the_results": {"notes": ["The remaining notes are on the crystal's structure and ground state.", "Another structure of this formula, one built by analogy with a form of TlF, in space group Pbcm, lies 37 meV per atom below the crystal."]}, "run_times": {"this_property": ["r²SCAN+rVV10 single point with band energies, 6 runs (4 atoms, 128 k-points): from 7 s (bands at 1 k-point) to 14 s (bands at 281 k-points) on 4 vCPUs (AMD EPYC), summing to 61 s.", "BoltzTraP2, band interpolation and Boltzmann transport (4 atoms, 3 bands, 621 irreducible k-points): 7 s on 4 vCPUs (AMD EPYC).", "Together these used 4.5 vCPU-minutes."]}}